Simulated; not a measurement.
{"formula": "HfZrCo2", "space_group": "Cmcm", "property": "plasma frequency and Fermi velocity", "method": {"name": "r²SCAN", "program": "The DFT code and BoltzTraP2 26.3.1", "known_error": "In our tests on 28 metals, its plasma frequencies missed the measured ones by 13% in the median and were mostly too high, most of all in the magnets Fe and FeSn, at 1.7 and 2.6 times the measured."}, "notes": ["BoltzTraP2 interpolated the bands from 1793 irreducible k-points. The sums over the Fermi surface are at 300 K, without spin–orbit coupling. The plasma frequency is Drude's, unscreened. All electrons are taken to have one mean free path λ, which isn't calculated. Correlations that make electrons heavier are left out.", "These are the figures of the magnetic order that is given, and can change much with that order.", "The remaining notes are on the crystal's structure and ground state.", "r²SCAN puts the magnetic metals Cr, Fe and Co too low in energy beside many of their compounds, so one that has been made can seem unstable, most of all where that element is among its competing phases.", "r²SCAN can give a metal moments that are too large, or that the real one lacks, and can choose the wrong order."], "structure": {"cell": {"a": 6.386, "b": 9.018, "c": 4.507}, "sites": [["Hf", "4c", 0, 0.1235, 0.25], ["Zr", "4c", 0, 0.6265, 0.25], ["Co", "8g", 0.2477, 0.8751, 0.25]], "relaxed_in": "r²SCAN", "starting_structure": "a calculated one from the Alexandria database"}, "values": {"plasma_frequency_eV": 4.53, "rms_fermi_velocity_1e5_m_per_s": 5.34, "resistivity_times_mean_free_path_1e-16_ohm_m2": 13.3, "lowest_plasma_frequency_eV": 4.42, "highest_plasma_frequency_eV": 4.66, "resistivity_times_mean_free_path_along_best_axis_1e-16_ohm_m2": 12.6, "resistivity_times_mean_free_path_along_worst_axis_1e-16_ohm_m2": 13.8, "spin_polarisation_of_current_percent": 46}, "ground_state": {"method": "r²SCAN", "program": "dft", "energy_above_hull_meV_per_atom": 2, "magnetic_order": "ferromagnetic"}, "notes_on_the_results": {"notes": ["The plasma frequency is 4.66 eV along b, 4.51 along c and 4.42 along a, with a root mean square of 4.53.", "The resistivity times λ is 12.6 × 10⁻¹⁶ Ω m² along b, 13.7 along a and 13.8 along c, with a harmonic mean of 13.3.", "The mean plasma frequency is 3.87 eV for the majority spin and 2.36 eV for the minority spin, which add in squares. In these sums the two spins have 0.35 and 0.09 states per eV and atom, with root-mean-square velocities of 5.11 and 6.11 × 10⁵ m/s. With one relaxation time, the current's spin polarisation is 46%, in favour of the majority spin."]}, "run_times": {"this_property": ["r²SCAN single point with band energies, 10 runs (8 atoms, 672 k-points, spin-polarised): from 27 s (bands at 106 k-points) to 48 s (bands at 319 k-points) on 16 vCPUs (Intel Xeon), summing to 6.2 min.", "BoltzTraP2, band interpolation and Boltzmann transport, 4 runs (8 atoms, 15 bands): from 6 s (283 irreducible k-points) to 21 s (1,793 irreducible k-points) on 4 vCPUs (AMD EPYC), summing to 42 s.", "Together these used 1.7 vCPU-hours."]}}